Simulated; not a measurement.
{"formula": "Y2GeCl2", "space_group": "P-3m1", "property": "band gap under pressure", "method": {"name": "r²SCAN+rVV10, from cells of slightly less and more volume with the shape and atoms relaxed, at 0 K", "program": "dft", "known_error": "In our tests of r²SCAN on nine mostly stiff crystals without moments, the gap's dE/d ln V was on average 1.0 eV from the measured one and its dE/dP 7 meV per GPa, though a soft crystal's error per GPa can be many times that."}, "notes": ["Its molecules, chains or layers are only weakly bound to one another, so the modulus, and any slope per GPa, is rough."], "caution": "The crystal's structure or ground state is in some doubt; see the notes after the results.", "values": {"gap_slope_with_pressure_meV_per_GPa": -65.9, "gap_slope_with_log_volume_eV": 1.78, "least_direct_gap_slope_with_log_volume_eV": 1.41, "hydrostatic_bulk_modulus_GPa": 27.0}, "structure": {"cell": {"a": 4.07, "c": 9.136}, "sites": [["Y", "2d", "1/3", "2/3", 0.1761], ["Ge", "1a", 0, 0, 0], ["Cl", "2d", "1/3", "2/3", 0.6544]], "relaxed_in": "r²SCAN+rVV10", "starting_structure": "a calculated one from the Open Quantum Materials Database"}, "ground_state": {"method": "r²SCAN+rVV10", "program": "dft", "energy_above_hull_meV_per_atom": 0, "band_gap_eV": 0.24, "magnetic_order": "none"}, "notes_on_the_results": {"notes": ["With 1% less and more volume (steps of 0.01 in ln V), and the shape and atoms relaxed, the pressure changes by +0.29 and −0.25 GPa, which is a bulk modulus of 27.0 GPa. Each 1% of volume changes a by 0.12% and c by 0.76%.", "The r²SCAN+rVV10 gap changes by −18 meV when squeezed and by +18 meV when stretched, so dE/d ln V is 1.78 eV and dE/dP is −65.9 meV per GPa.", "The least direct gap changes by −14 meV when squeezed and by +14 meV when stretched, so its dE/d ln V is 1.41 eV and its dE/dP is −52.4 meV per GPa.", "The remaining notes are on the crystal's structure and ground state.", "In r²SCAN+rVV10, a gap as narrow as this crystal's is often half the real one, or less."]}, "run_times": {"this_property": ["r²SCAN+rVV10 relaxation in a fixed cell, 5 runs (5 atoms, 324 k-points): from 11 s (1 step) to 27 s (4 steps) on 4 vCPUs (Intel Xeon), summing to 85 s.", "r²SCAN+rVV10 single point with band energies, 3 runs (5 atoms, 243 k-points, bands at 111 k-points): 12 to 16 s each on 4 vCPUs (Intel Xeon), summing to 44 s.", "Together these used 8.6 vCPU-minutes."]}}